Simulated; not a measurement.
{"formula": "La2ScRh3As4", "space_group": "P-4m2", "property": "plasma frequency and Fermi velocity", "method": {"name": "r²SCAN", "program": "The DFT code and BoltzTraP2 26.3.1", "known_error": "In our tests on 28 metals, its plasma frequencies missed the measured ones by 13% in the median and were mostly too high, most of all in the magnets Fe and FeSn, at 1.7 and 2.6 times the measured."}, "notes": ["BoltzTraP2 interpolated the bands from 660 irreducible k-points. The sums over the Fermi surface are at 300 K, without spin–orbit coupling. The plasma frequency is Drude's, unscreened. All electrons are taken to have one mean free path λ, which isn't calculated. Correlations that make electrons heavier are left out."], "values": {"plasma_frequency_eV": 3.25, "rms_fermi_velocity_1e5_m_per_s": 4.4, "resistivity_times_mean_free_path_1e-16_ohm_m2": 22.1, "lowest_plasma_frequency_eV": 1.7, "highest_plasma_frequency_eV": 3.8, "resistivity_times_mean_free_path_along_best_axis_1e-16_ohm_m2": 16.9, "resistivity_times_mean_free_path_along_worst_axis_1e-16_ohm_m2": 57.6}, "structure": {"cell": {"a": 4.339, "c": 10.478}, "sites": [["La", "2g", 0, 0.5, 0.2713], ["Sc", "1a", 0, 0, 0], ["Rh", "1b", 0.5, 0.5, 0], ["Rh", "2g", 0, 0.5, 0.6095], ["As", "1c", 0.5, 0.5, 0.5], ["As", "1d", 0, 0, 0.5], ["As", "2g", 0, 0.5, 0.8513]], "relaxed_in": "r²SCAN", "starting_structure": "a calculated one from the Alexandria database"}, "ground_state": {"method": "r²SCAN", "program": "dft", "energy_above_hull_meV_per_atom": 105, "magnetic_order": "none"}, "notes_on_the_results": {"notes": ["The plasma frequency is 3.80 eV in the ab plane and 1.70 along c, with a root mean square of 3.25. On their own k-mesh, these sums have 0.41 states per eV and atom at the Fermi level.", "The resistivity times λ is 16.9 × 10⁻¹⁶ Ω m² in the ab plane and 57.6 along c, with a harmonic mean of 22.1."]}, "run_times": {"this_property": ["r²SCAN single point with band energies (10 atoms, 256 k-points, bands at 50 k-points): 34 s on 4 vCPUs (AMD EPYC).", "r²SCAN single point with band energies, 6 runs (10 atoms, 256 k-points): from 14 s (bands at 115 k-points) to 34 s (bands at 320 k-points) on 16 vCPUs, summing to 2.8 min.", "BoltzTraP2, band interpolation and Boltzmann transport, 4 runs (10 atoms, 5 bands): from 3 s (50 irreducible k-points) to 5 s (660 irreducible k-points) on 4 vCPUs (AMD EPYC), summing to 16 s.", "Together these used 48 vCPU-minutes."]}}